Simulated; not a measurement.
{"formula": "Ba3YbInS6", "space_group": "R-3c", "property": "orbital make-up of the electronic states", "method": {"name": "r²SCAN+rVV10, with Löwdin's projections of the states", "program": "our DFT code", "known_error": "In our tests on 61 crystals, our DFT code and VASP agreed within 0.05 eV on a centre and 1 point on a share nine times in ten, but another choice of orbitals often changes a share by 10 to 60% of itself, and typically moves a centre by 0.1 eV, or by 0.3 for an early metal's d and 0.7 for a metal's p."}, "notes": ["Our DFT code projects the states on free atoms' orbitals, made orthogonal by Löwdin's method, and our own script averages over energy, so counts and shares are approximate.", "A shell's centre is the mean energy of the middle 80% of its filled states, over all its element's atoms, and its marks are the means around their 10% and 90% points. Its count includes its share of the bonds, so a formally empty shell has one too.", "Energies are from the valence-band top, and states are counted down to −12 eV, or −17 for Ba 5p, Yb 5d, In 5s, In 5p and S 3p. A shell may have gaps between its marks, so its centre is a mean and needn't be a level. Weight in a distant band can pull a mark far out, and the centre too.", "The shares of the highest filled and the lowest empty state are means over any states that are degenerate with them. Those within 0.3 eV can differ, since a flatter band nearby can outweigh that state.", "The rest of the states lies in shells that aren't named, such as most elements' outer s, or in no orbital, as between the atoms. Most metals' empty p shells aren't projected on, so their neighbours' counts and shares take in part of that weight.", "The empty d shell of Ba is projected on for the shares, and not for the counts.", "The d shells of Ba and Yb are wide enough to take in part of the neighbours' states, so their weight in the filled states can be too high.", "These states are calculated without spin–orbit coupling, which would split Ba 5p, In 5p and Yb 4f.", "The remaining notes are on the crystal's structure and ground state.", "r²SCAN binds trivalent Yb too weakly, by about 0.6 eV for each Yb atom beyond its usual error, and divalent YbCl₂ by 0.4, in our tests against measurement. It also puts Yb's filled 4f levels too high, which narrows the gap of a compound of divalent Yb or closes it.", "Beside the open 4f shell of trivalent Ce, Eu or Yb, the gap in r²SCAN+rVV10 usually opens at the 4f levels, and was 4 to 8 times too narrow in our tests on five oxides.", "r²SCAN+rVV10 can choose the wrong magnetic order, or give one to a crystal that really has none."], "caution": "The crystal's structure or ground state is in some doubt; see the notes after the results.", "structure": {"cell": {"a": 12.069, "c": 13.734}, "sites": [["Ba", "18e", 0.3819, 0, 0.25], ["Yb", "6a", 0, 0, 0.25], ["In", "6b", 0, 0, 0], ["S", "36f", 0.0282, 0.1833, 0.3819]], "relaxed_in": "r²SCAN+rVV10", "starting_structure": "a guess, made by putting other elements into another crystal's structure, and relaxing or resizing it with learned potentials"}, "values": {"filled_shells": {"Ba 5p": {"electrons_per_atom": 6.0, "centre_eV": -11.81, "lower_mark_eV": -12.6, "upper_mark_eV": -10.7}, "Yb 5d": {"electrons_per_atom": 2.0, "centre_eV": null, "lower_mark_eV": null, "upper_mark_eV": -1.0}, "Yb 4f": {"electrons_per_atom": 13.3, "centre_eV": -1.62, "lower_mark_eV": -2.3, "upper_mark_eV": -0.8}, "In 5s": {"electrons_per_atom": 0.8, "centre_eV": -6.06, "lower_mark_eV": -12.5, "upper_mark_eV": -4.5}, "In 5p": {"electrons_per_atom": 1.7, "centre_eV": null, "lower_mark_eV": null, "upper_mark_eV": -1.8}, "S 3p": {"electrons_per_atom": 5.1, "centre_eV": -1.46, "lower_mark_eV": -3.2, "upper_mark_eV": -0.3}}, "shares_within_0.3_eV_of_the_valence_band_top_percent": {"S 3p": 87, "Yb 4f": 5, "Ba 5d": 4, "Yb 5d": 1, "the rest": 3}, "shares_within_0.3_eV_of_the_conduction_band_bottom_percent": {"Yb 4f": 72, "S 3p": 25, "Ba 5d": 1, "Yb 5d": 1, "the rest": 1}, "shares_of_the_highest_filled_state_percent": {"S 3p": 93, "Ba 5d": 2, "Yb 4f": 1, "the rest": 3}, "shares_of_the_lowest_empty_state_percent": {"Yb 4f": 82, "S 3p": 16, "Ba 5d": 1, "the rest": 2}, "other_spins_edge_below_the_valence_band_top_eV": 0.05, "other_spins_edge_above_the_conduction_band_bottom_eV": 2.82, "top_and_bottom_have_opposite_spins": false}, "ground_state": {"method": "r²SCAN+rVV10", "program": "our DFT code", "energy_above_hull_meV_per_atom": 0, "magnetic_order": "ferromagnetic", "kind_of_order_is_decided_in_this_method": false}, "notes_on_the_results": {"notes": ["Part of Yb 5d lies far down, among the s bands, which pull its lower mark down to −12.0 eV, and can pull its centre too, which comes out at −4.51 eV, so neither is given as a value.", "Part of In 5p lies far down, among the s bands, which pull its lower mark down to −12.5 eV, and can pull its centre too, which comes out at −6.06 eV, so neither is given as a value.", "The highest energy at which Ba 5p holds most of the states is −11.27 eV, with no empty range between that and the next filled states.", "The remaining notes are on the crystal's structure and ground state.", "The magnetic order is undecided, since the lowest states are too close to rank with confidence.", "A distortion to a lower symmetry shifts atoms by up to 0.03 Å, which is averaged out in the structure that is given."]}, "run_times": {"this_property": ["Our DFT code, r²SCAN+rVV10 single point with density of states, 2 runs (22 atoms, 4×4×4 k-mesh, 7×7×7 k-mesh for the density of states, spin-polarised): 4.6 min each on 16 vCPUs (Intel Xeon).", "Of these, the runs added for the analysis of the shells (methods run: r²SCAN+rVV10) used 73 vCPU-minutes.", "Of these, the runs added for the analysis of the band edges (methods run: r²SCAN+rVV10) used 74 vCPU-minutes.", "A calculation may also rest on runs that weren't added for it."]}}